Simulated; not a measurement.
{"formula": "BiSe", "space_group": "P-3m1", "property": "plasma frequency and Fermi velocity", "method": {"name": "r²SCAN+rVV10", "program": "The DFT code and BoltzTraP2 26.3.1", "known_error": "In our tests on 28 metals, its plasma frequencies missed the measured ones by 13% in the median and were mostly too high, most of all in the magnets Fe and FeSn, at 1.7 and 2.6 times the measured."}, "caution": "Some of these results are doubtful; see the notes after them.", "values": {"plasma_frequency_eV": null, "rms_fermi_velocity_1e5_m_per_s": null, "resistivity_times_mean_free_path_1e-16_ohm_m2": null}, "structure": {"cell": {"a": 4.211, "c": 23.488}, "sites": [["Bi", "2c", 0, 0, 0.1227], ["Bi", "2d", "1/3", "2/3", 0.2838], ["Bi", "2d", "1/3", "2/3", 0.5375], ["Se", "2c", 0, 0, 0.3495], ["Se", "2d", "1/3", "2/3", 0.0584], ["Se", "2d", "1/3", "2/3", 0.7958]], "relaxed_in": "r²SCAN+rVV10", "starting_structure": "a calculated one from the Materials Project"}, "ground_state": {"method": "r²SCAN+rVV10", "program": "dft", "energy_above_hull_meV_per_atom": 5, "magnetic_order": "none"}, "notes_on_the_results": {"notes": ["BoltzTraP2 interpolated the bands from 1342 irreducible k-points. The sums over the Fermi surface are at 300 K, without spin–orbit coupling. The plasma frequency is Drude's, unscreened. All electrons are taken to have one mean free path λ, which isn't calculated. Correlations that make electrons heavier are left out. The figures below failed a check, so they are only a guide, and aren't given as values.", "The plasma frequency is 0.80 eV in the ab plane and 0.21 along c, with a root mean square of 0.67. The root-mean-square velocity is 2.99 × 10⁵ m/s.", "The resistivity times λ is 253 × 10⁻¹⁶ Ω m² in the ab plane and 3100 along c, with a harmonic mean of 364. A product of over 999 isn't given as a value, since it is only rough, and the k-mesh's noise can make it far too low.", "These figures aren't quite converged: between the two densest k-meshes that were used, the lowest, the middle and the highest plasma frequency differ by 0.08, 0.00 and 0.00 eV, and their root mean square by 2%.", "These figures fail our check of the slopes at some points, where the interpolated ones are about 8% too shallow.", "The remaining notes are on the crystal's structure and ground state.", "Learned potentials relaxed some other structures of this formula and put them higher, and DFT didn't calculate them, so one may still be lower.", "The ground state's bands, in r²SCAN+rVV10, touch or overlap only slightly, and that functional can close a real gap."]}, "run_times": {"this_property": ["r²SCAN+rVV10 single point with band energies, 9 runs (12 atoms, 200 k-points): from 23 s (bands at 32 k-points) to 3.5 min (bands at 1,342 k-points) on 16 vCPUs, summing to 10 min.", "BoltzTraP2, band interpolation and Boltzmann transport, 5 runs (12 atoms): from 2 s (5 bands, 32 irreducible k-points) to 10 s (6 bands, 1,342 irreducible k-points) on 4 vCPUs (AMD EPYC), summing to 20 s.", "Together these used 2.8 vCPU-hours."]}}